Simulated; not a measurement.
{"film": "amorphous In–Zn oxide (In:Zn = 1:1)", "defect": "a proton", "series": "Protons in whole cells of amorphous In–Ga–Zn oxides, from film to film", "method": "Plane-wave PAW DFT in our DFT code, at the one k-point (¼, ¼, ¼) and at the film's own fixed lattice. r²SCAN found the structures, with the middle of a smooth cutoff at 330 eV in the searches and then at 540 eV. HSE06, DD-PBE0 and HISS are single points at those structures, at 510 eV. DD-PBE0 has 1/ε∞ = 0.248 of exact exchange, by the film's calculated ε∞, and HISS is a double range-separated hybrid. An even number of electrons was relaxed without spin, and then tested for a lower magnetic state in r²SCAN, but not in the hybrids. \"HSE06, relaxed\" has each structure converged again in HSE06. The search alone was at the k-point (½, ½, ½). A site is named by the metals about its O in the perfect film. The proton was relaxed from three starts on every O, and from more on the lower ones, with no anneal of the film. The hydride was relaxed in holes throughout the cell, and again about the lowest. A minimum or a hop wasn't kept if its atoms that move over 0.5 Å are 20 or more, and form a chain across the cell, and so join their own images. A glass can relax for good when it's disturbed. So at low or limiting minima the defect was undone and the film relaxed, and any gain of over 0.05 eV was added back there, and at each minimum that is nearer to that film than to the first. That test can miss a gain, so a low site may still owe some of its depth to one. It can also find a gain that a form hadn't taken, which puts that form too high. At −1, H was also searched throughout the cell as a hydroxyl beside two electrons that metals trap, mostly by drawing two metals together as the O between them made way. That search was at (¼, ¼, ¼), and passed over any form whose undoing left the glass itself lower. Each such form has its own correction for images. It had no hops, so how fast it arises is unknown. Hops between those minima were then tried in rounds, the likeliest to carry the flow first, by nudged elastic bands or from guessed saddles, and each saddle was converged and relaxed down both sides. It gets the lesser of their gains, and lies no lower than either. A converged elastic band also joins its own ends, at its top, and a low one that failed to was run longer, with twice the images. A band can step over a narrow saddle or a gain, or pass through a minimum or a hop that spans the cell, and so may join its ends too low. The search paired only minima whose O lie within 3.5 Å in the perfect film, and tried at most two hops between two O. But the film can shift two O together, so a last stage also allowed pairs whose O lie further apart, and any hop that was guessed to be low. It tried those that were likely to lower the way across, in up to six rounds. The long-range barrier is the top of the lowest way that was found from a site to its own periodic image, over the cell's lowest site, without the zero-point energy. The diffusivity D is that of one defect in equilibrium on the whole periodic network, as the mean of three axes. The search aims at the lowest way in any direction, so D is often that of one channel, which repeats from cell to cell. Rates are from harmonic transition-state theory with quantum modes and no thermal expansion, times Skodje and Truhlar's tunnelling factor for a parabolic barrier. A prefactor is one saddle's rate divided by exp(−barrier/kT), so it includes the zero-point energy, which the barrier leaves out. Every method's rate has r²SCAN's prefactor, in which any other mode within 15 cm⁻¹ of zero counts as 15. The modes are the whole cell's, at the search's settings. A site's share of the time includes its vibrations' free energy, and a rate from the lowest site counts only for that site's share. Only the sites and saddles that matter most were converged at 540 eV, and have their own hybrids and modes. The rest keep the search's energies, moved as those moved on average, though a hybrid can reorder them by a few tenths of an eV. A linear fit of ours, of the hybrids' energies to interatomic distances, then picked any further minima of charge +1 that a hybrid might put under the lowest, and up to three of those were converged too. One was passed over if it lay in another relaxed film, or if its own or a neighbour's undoing showed a gain in r²SCAN, or by that fit one of over half its depth in a hybrid. No value is the fit's. It also picked saddles to converge, where their assumed heights made a hybrid's way across seem too low or too high. A step's free energy is never taken as lower than that of either end. Where unconverged minima more than halved D in that way, the weightiest were converged too. A missed hop would make D too low, and a missed deeper site too high. A real film also has rarer and deeper sites than one cell, and other defects that trap, so fewer defects should move more slowly there. A formation energy has the Fermi level at the same method's conduction edge, with the atoms at rest, counts O from ½O₂ and H from ½H₂, and has Kumagai and Oba's correction for a charge's images, as the mean over the cell's converged structures at that charge. The level is the Fermi level at which the lowest forms that were found at the two charges tie, wherever they lie in the cell. It's counted from that edge, so one in the gap is negative. D at the edge is for the Fermi level at the conduction edge, if the proton freely becomes the cell's lowest hydride or, where that was searched, its lowest hydroxyl beside two trapped electrons, which are assumed not to move. It counts H's own three modes in each. A hydride can in fact hop, which may raise it by several decades where the (+1/−1) level is in the gap, while a lower form at −1 would lower it. In, Ga and Zn count as bonded to O within 2.65, 2.35 and 2.5 Å, and to H within 2.45, 2.2 and 2.25. A bond to O is broken or made if it passes that by 0.15 Å on both sides. Each quantity is over those cells that have it.", "film's_making": "The film is modelled by 7 cubic, periodic and stoichiometric cells of 162 atoms, with no surface and no hydrogen of their own. A learned potential cooled each from a melt, at 10 K/ps from 1,900 to 700 K, at no pressure. 5 more of this film's cells were dropped for beginning to crystallise. r²SCAN relaxed the cells to zero pressure, though a cube keeps a shear stress of about 1 GPa, and aged them: it put a vacancy (neutral, and +2) or a proton at each O, or a hydride beside each metal atom, relaxed, undid that and relaxed again, and kept any form that was over 0.04 eV lower with no O–O or metal–metal bond. A wider search can still find lower ones. A sputtered or ALD film isn't made so, and its structure may differ.", "known_errors": {"sites": "In six cells of different compositions, r²SCAN's search for the proton went on with more starts at every O and about 70% more hops, which lowered the lowest site in one, by 0.06 eV. An anneal by a learned potential, of 32 ps at up to 900 K, then led to a deeper site in two, by 0.12 and 0.18 eV (9 and 15% of the long-range barrier), or in all six, by up to 0.5, if changes that span the cell count. None of those cells was of lowered density. Some of a site's depth in a hybrid may be a gain of the film's that r²SCAN lacks. The remaining tests were of defects at single sites in such films. Forms in five compositions were relaxed again in cells eight times as large, in r²SCAN at the lower cutoff and with no new search. Some bare vacancies then gave their electrons to the band, and fell by 0.4 to 1.5 eV (30% of r²SCAN's gap or more), so the small cell can hold forms that a film wouldn't. They were all three neutral ones whose filled level lay within 0.3 eV of the conduction edge, three of 13 from there to 0.7, and seven of nine at +1 within 0.6, but none of 13 deeper forms. With electrons kept at the defect, 39 levels moved by 0.05 eV (root mean square; 4% of that gap), and 81 formation energies by 0.06, but 20 others, in which more than five atoms move over 0.5 Å, by 0.18 (15%). At the same structures, 16 r²SCAN levels differed in VASP by 0.04 eV, and 40 formation energies by 0.07 (root mean squares; 3 and 5% of the gap). From each method's conduction edge, 29 levels lay on average 0.57 eV higher in r²SCAN than in the RPA with G₀W₀'s edge, and 0.40 higher in HSE06 (19 and 14% of G₀W₀'s gap). DD-PBE0's and HISS's differed from the RPA's by 2 and 5% of it (root mean squares), though their gaps are 17% wider. Those tests were made before the hydroxyl was searched at −1. With about twice the starts its energy stayed within 0.05 eV at 17 of 24 sites, fell at six, by up to 0.3 eV (about 25% of r²SCAN's gap), and rose at one, by 0.4. A site then also starts from the whole cell's other minima, which lowered about one in eight, by a median of 0.3 eV and up to 1.2. Others may be missed by as much. In cells eight times as large, 20 forms with two electrons trapped beside one H were relaxed again too. Five of the nine whose filled level lay over r²SCAN's conduction edge or within 0.3 eV of it gave them to the band, but none of 11 deeper ones. With their electrons kept, their levels moved by 0.05 eV (root mean square; 3% of r²SCAN's gap). With the hydroxyl, 13 r²SCAN levels differed in VASP by 0.02 eV (2% of the gap), and 11 lay on average 0.57 eV over the RPA's, HSE06's 0.36 over, DD-PBE0's 0.04 under and HISS's 0.06 over (19, 12, 1 and 2% of G₀W₀'s gap). The correction for images puts its whole charge at the H, which by a model of two point charges lowers its level by about 0.02 eV.", "diffusion": "In six cells of different compositions, r²SCAN's search went on with more starts at every O and about 70% more hops, but within its limits on which minima it pairs. That moved the barrier by at most 0.04 eV (3%), and D at 300 °C by at most 0.4 of a decade. An anneal by a learned potential, of 32 ps at up to 900 K, then led to a deeper site in two, by 0.12 and 0.18 eV (9 and 15% of the barrier, and about a decade in D), or in all six, by up to 0.5, if changes that span the cell count. In 14 cells the lowest site and the two weightiest saddles were converged again in a cell eight times as large, in r²SCAN at the lower cutoff and with no new search. The heights of 27 saddles moved by 0.12 eV (root mean square; 9% of the mean barrier), and by up to 0.3, while 1 didn't converge. None of those cells was of lowered density. Some of a site's depth in a hybrid may be a gain of the film's that r²SCAN lacks. The remaining tests were of single hops in such films. At the full cutoff and with opposite finite differences, 12 hops' r²SCAN prefactors moved by 0.08 of a decade (root mean square; 20%), but the harmonic approximation itself wasn't tested. At the same structures, 31 r²SCAN barriers differed in VASP by 0.05 eV (root mean square; 6%). Against the RPA at the same structures, 36 barriers of defects with H were on average 12% lower in r²SCAN, and 7 to 8% in HSE06 and DD-PBE0, while HISS's scattered by 12%. For 24 of bare vacancies, the root mean square difference was 5% in HSE06 and DD-PBE0, 10% in r²SCAN and 14% in HISS."}, "lab_check": {"sites": "We found no measured thermodynamic level or formation energy of this defect in an amorphous film, so those and their trends with composition are unchecked. r²SCAN and HSE06 make H a shallow donor in crystalline ZnO, In₂O₃ and β-Ga₂O₃, as H or muonium is observed to be, while DD-PBE0 and HISS put its (+1/−1) level 0.3 eV under β-Ga₂O₃'s conduction edge. In dense amorphous InGaZnO₄ each method makes the lowest H⁺ stabler than the lowest H⁻ up to the conduction edge, in all eight cells, and in HSE06 no neutral atom was stable at any of 58 sites, as measured carriers and muons imply. A hydroxyl beside two trapped electrons, which was searched after that check, is stabler than the cell's lowest H⁺ at the edge in one of them in DD-PBE0 and HISS, and in none in r²SCAN or HSE06. With no bar set, H⁻'s filled level there (at the 50 or so sites where it stood out from the valence band) was on average 27% shallower in HSE06 than a measured state that grows with H but may be OH's, and 3 to 6% deeper in HISS and DD-PBE0. Five of hydrogen's harmonic wavenumbers in crystalline ZnO and In₂O₃ were 5.3% from measured ones in r²SCAN (root mean square, with the stretches' anharmonicity taken out), which just misses our bar of 5%. HSE06's gap of amorphous InGaZnO₄ is 21% under measured ones, and DD-PBE0's and HISS's are 8 to 9% over.", "diffusion": "For H⁺ in crystalline In₂O₃, HSE06's diffusivity at 450 °C was 6 times the measured one, within our bar of 30 times, but its activation energy was 44% (0.21 eV) too high, which misses our bar of 25%. In amorphous InGaZnO₄, HSE06's diffusivity (a geometric mean of eight cells) was off from four measured ones by a factor of 12 (from the logarithms' root mean square), within the bar of 30, being about 12 times too low at 100 °C and 19 times too high at 400. Its activation energy was 54% (0.44 eV) over the slope through those four, which misses the bar of 25%, and the other methods' were 46 to 68% over. The search was widened after the first comparison, in which HSE06 had a factor of 14 and 61%. The four are from one study, by way of a later paper's figure, of films rich in H whose ratio we took to be 1:1:1, and don't lie on one line: deuterium's slope up to 200 °C is 0.89 eV, and H's from 300 °C is 1.29. In crystalline ZnO, where we set no bar as measured slopes disagree, HSE06's diffusivity at 300 °C was about 85 times two measured ones, which traps may lower. Models of films' anneals and transistors' drift that were built on like calculations have missed their tests against measurements."}, "density_g/cm³": 6.32, "cells": 7, "the level (+1/−1) between a cell's lowest forms, with H⁻ alone at −1, from the conduction edge, in eV": {"cells": 7, "mean": {"r²SCAN": 1.24, "HSE06": 1.13, "DD-PBE0": 0.83, "HSE06, relaxed": 1.08}, "standard_deviation": {"r²SCAN": 0.13, "HSE06": 0.14, "DD-PBE0": 0.14, "HSE06, relaxed": 0.14}, "least": {"r²SCAN": 1.02, "HSE06": 0.88, "DD-PBE0": 0.58, "HSE06, relaxed": 0.85}, "most": {"DD-PBE0": 1.02, "HSE06, relaxed": 1.27}}, "the level (+1/−1) between a cell's lowest forms, with the lower of H⁻ and a hydroxyl beside two trapped electrons, from the conduction edge, in eV": {"cells": 7, "mean": {"r²SCAN": 0.93, "HSE06": 0.78, "DD-PBE0": 0.48, "HSE06, relaxed": 0.73}, "standard_deviation": {"r²SCAN": 0.22, "HSE06": 0.23, "DD-PBE0": 0.23, "HSE06, relaxed": 0.22}, "least": {"r²SCAN": 0.57, "HSE06": 0.41, "DD-PBE0": 0.1, "HSE06, relaxed": 0.37}, "most": {"r²SCAN": 1.23, "HSE06": 1.09, "DD-PBE0": 0.8, "HSE06, relaxed": 1.02}, "note": "In 6 of those cells it rests on a trap that is shallow in r²SCAN, and half or more of such forms ionised in a larger cell."}, "a cell's lowest formation energy at charge +1, with the Fermi level at the conduction edge, in eV": {"cells": 7, "mean": {"r²SCAN": -1.51, "HSE06": -1.39, "DD-PBE0": -1.1, "HSE06, relaxed": -1.35}, "standard_deviation": {"r²SCAN": 0.16, "HSE06": 0.14, "DD-PBE0": 0.14, "HSE06, relaxed": 0.14}, "least": {"r²SCAN": -1.79}, "most": {"r²SCAN": -1.32, "HSE06": -1.21, "DD-PBE0": -0.92, "HSE06, relaxed": -1.19}}, "a cell's lowest formation energy at charge −1 as H⁻, with the Fermi level at the conduction edge, in eV": {"cells": 7, "mean": {"r²SCAN": 0.97, "HSE06": 0.86, "DD-PBE0": 0.56, "HSE06, relaxed": 0.81}, "standard_deviation": {"r²SCAN": 0.23, "HSE06": 0.21, "DD-PBE0": 0.21, "HSE06, relaxed": 0.22}, "least": {"r²SCAN": 0.64, "HSE06": 0.55, "DD-PBE0": 0.24, "HSE06, relaxed": 0.51}, "most": {"r²SCAN": 1.39, "HSE06": 1.25, "DD-PBE0": 0.95, "HSE06, relaxed": 1.21}}, "the long-range barrier at charge +1, in eV": {"cells": 7, "mean": {"r²SCAN": 1.22, "HSE06": 1.25, "DD-PBE0": 1.25, "HSE06, relaxed": 1.25}, "standard_deviation": {"r²SCAN": 0.15, "HSE06": 0.14, "DD-PBE0": 0.13, "HSE06, relaxed": 0.13}, "least": {"r²SCAN": 1.1, "HSE06": 1.15, "DD-PBE0": 1.15, "HSE06, relaxed": 1.14}, "most": {"r²SCAN": 1.51}}, "D's activation energy from 100 to 400 °C, in eV": {"cells": 7, "mean": {"r²SCAN": 1.14, "HSE06": 1.16, "DD-PBE0": 1.16, "HSE06, relaxed": 1.16}, "standard_deviation": {"r²SCAN": 0.17, "HSE06": 0.16, "DD-PBE0": 0.16, "HSE06, relaxed": 0.16}, "least": {"r²SCAN": 1.01, "HSE06": 1.01, "DD-PBE0": 1.01, "HSE06, relaxed": 1.02}, "most": {"r²SCAN": 1.43}}, "the formation energy at charge +1 at the top of the lowest way of hops across a cell, with the Fermi level at the conduction edge, in eV": {"cells": 7, "mean": {"r²SCAN": -0.29, "HSE06": -0.14, "DD-PBE0": 0.15, "HSE06, relaxed": -0.11}, "standard_deviation": {"r²SCAN": 0.06, "HSE06": 0.08, "DD-PBE0": 0.08, "HSE06, relaxed": 0.08}, "least": {"r²SCAN": -0.39, "HSE06": -0.28, "DD-PBE0": 0.02, "HSE06, relaxed": -0.24}, "most": {"r²SCAN": -0.22, "HSE06": -0.05, "DD-PBE0": 0.25, "HSE06, relaxed": -0.01}}, "log10 of D, in cm²/s, at 100 °C": {"cells": 7, "mean": {"r²SCAN": -17.2, "HSE06": -17.3, "DD-PBE0": -17.4, "HSE06, relaxed": -17.4}, "standard_deviation": {"r²SCAN": 2.2, "HSE06": 2.0, "DD-PBE0": 2.0, "HSE06, relaxed": 2.0}}, "log10 of D, in cm²/s, at 200 °C": {"cells": 7, "mean": {"r²SCAN": -14.0, "HSE06": -14.0, "DD-PBE0": -14.0, "HSE06, relaxed": -14.1}, "standard_deviation": {"r²SCAN": 1.7}}, "log10 of D, in cm²/s, at 300 °C": {"cells": 7, "mean": {"r²SCAN": -11.9, "HSE06": -11.9, "DD-PBE0": -11.9, "HSE06, relaxed": -11.9}, "standard_deviation": {"HSE06": 1.3, "DD-PBE0": 1.3, "HSE06, relaxed": 1.3}}, "log10 of D, in cm²/s, at 400 °C": {"cells": 7, "mean": {"r²SCAN": -10.4, "HSE06": -10.4, "DD-PBE0": -10.4, "HSE06, relaxed": -10.4}, "standard_deviation": {"r²SCAN": 1.3, "HSE06": 1.1, "DD-PBE0": 1.1, "HSE06, relaxed": 1.1}}, "log10 of D at the edge, in cm²/s, at 100 °C": {"cells": 7, "mean": {"r²SCAN": -17.2, "HSE06": -17.3, "DD-PBE0": -17.4, "HSE06, relaxed": -17.4}, "standard_deviation": {"r²SCAN": 2.2, "HSE06": 2.0, "DD-PBE0": 2.0, "HSE06, relaxed": 2.0}}, "log10 of D at the edge, in cm²/s, at 200 °C": {"cells": 7, "mean": {"r²SCAN": -14.0, "HSE06": -14.0, "DD-PBE0": -14.0, "HSE06, relaxed": -14.1}, "standard_deviation": {"r²SCAN": 1.7}}, "log10 of D at the edge, in cm²/s, at 300 °C": {"cells": 7, "mean": {"r²SCAN": -11.9, "HSE06": -11.9, "DD-PBE0": -11.9, "HSE06, relaxed": -11.9}, "standard_deviation": {"HSE06": 1.3, "DD-PBE0": 1.3, "HSE06, relaxed": 1.3}}, "log10 of D at the edge, in cm²/s, at 400 °C": {"cells": 7, "mean": {"r²SCAN": -10.4, "HSE06": -10.4, "DD-PBE0": -10.4, "HSE06, relaxed": -10.4}, "standard_deviation": {"r²SCAN": 1.3, "HSE06": 1.1, "DD-PBE0": 1.1, "HSE06, relaxed": 1.1}}, "r²SCAN's_energy_at_charge_+1,_over_its_cell's_mean,_by_the_metals_about_the_O_eV": {"InZn2": "-0.26, with a standard deviation of 0.31 over 34 sites", "In2Zn": "-0.24, with a standard deviation of 0.25 over 43 sites", "In3": "-0.17, with a standard deviation of 0.28 over 26 sites", "InZn3": "-0.04, with a standard deviation of 0.32 over 100 sites", "Zn4": "0.00, with a standard deviation of 0.39 over 16 sites", "In2Zn2": "0.04, with a standard deviation of 0.32 over 182 sites", "In4": "0.09, with a standard deviation of 0.38 over 54 sites", "In3Zn": "0.11, with a standard deviation of 0.35 over 152 sites"}}